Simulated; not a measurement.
{"formula": "Zr6RuAs2", "space_group": "P-62m", "property": "optical response and colour of a metal", "method": {"name": "r²SCAN", "program": "dft", "known_error": "In our tests on 21 metals, its reflectance near 633 nm missed the measured one by 4 percentage points in the median, but by 19 to 28 in copper, TiN and AuAl₂, and in an earlier test by 38 in VN."}, "notes": ["The spectrum is that of independent particles, without local fields or spin–orbit coupling. The free electrons' damping isn't calculated, but taken as 0.1 eV. The transitions between bands are smeared by 0.1 eV, and their lifetimes, which would smooth peaks and dips, are left out.", "A reflectance is a flat surface's at normal incidence, and the colour is that of its mirror reflection in daylight. They and ε are means over polarisations. The film is free-standing and has that mean ε, and the sunlight is AM1.5G. The sphere is far smaller than the wavelength, and a value for a range is a mean over photon energy.", "The lowest plasmon is taken as the first energy at which ε₁ rises through zero with an ε₂ under 2, or under 5 if that zero is sharp. The strongest peak of energy loss can lie far higher. Over 8 eV ε₁ often grazes zero, so the plasmon can be many eV wide, and another zero could have counted. Its energy hasn't been tested against measurement."], "values": {"unscreened_plasma_energy_of_free_electrons_eV": 3.28, "least_unscreened_plasma_energy_over_polarisations_eV": 2.43, "polarisation_of_plasmon_and_onset": "along c", "lowest_plasmon_eV": 17.94, "interband_onset_eV": null, "reflectance_percent": {"450 nm": 51, "550 nm": 54, "633 nm": 57, "650 nm": 58}, "permittivity_at_633_nm": {"ε1": -1.9, "ε2": 21}, "interband_ε2": {"0.5 eV": 59, "0.75 eV": 51, "1 eV": 36, "1.25 eV": 34, "1.5 eV": 32, "2 eV": 21, "3 eV": 15, "5 eV": 11}, "plasmonic_quality_−ε1/ε2_at_633_nm": 0.09, "colour_CIELAB": {"L*": 78, "a*": 1, "b*": 3, "C*": 3}, "sunlight_absorbed_by_an_opaque_piece_percent": 41, "daylight_through_a_10_nm_film_percent": 23, "width_of_hyperbolic_range_eV": 0.0, "absorption_of_a_small_sphere_in_water_um2_per_um3": {"400 to 700 nm": 14, "700 to 1350 nm": 4.2}, "mean_interband_ε2_from_800_to_2500_nm": 40}, "structure": {"cell": {"a": 7.593, "c": 3.587}, "sites": [["Zr", "3f", 0.4145, 0, 0], ["Zr", "3g", 0.7454, 0, 0.5], ["Ru", "1a", 0, 0, 0], ["As", "2d", "1/3", "2/3", 0.5]], "relaxed_in": "r²SCAN", "starting_structure": "a calculated one from the Open Quantum Materials Database"}, "ground_state": {"method": "r²SCAN", "program": "dft", "energy_above_hull_meV_per_atom": 62, "magnetic_order": "none"}, "notes_on_the_results": {"notes": ["The free electrons' plasma energy is 3.28 eV (2.4 across c and 4.5 along c). The plasmon is given for light polarised along c, where the crystal conducts best. That polarisation's ε₁ first rises through zero at 3.09 eV, but with an ε₂ of 11 that is too damped to count as a plasmon. The lowest zero that is sharp, or has little loss, is the plasmon at 17.94 eV.", "For light polarised along c, the ε₂ of the transitions between bands is already over 1 at 0.3 eV, the lowest energy that is looked at, so no onset is given. A clear window, in which it stays under 1 just above the plasmon, is looked for only where the plasmon lies under 5 eV.", "At 633 nm, by axis, ε is 0.26 + 22i across c and −6.2 + 19i along c. Depending on the polarisation, it reflects 55% across c and 60% along c, a contrast of 5 points.", "The absorption of a small sphere of it in water has no strong, clear peak between 0.5 and 5 eV, but rises to 47 μm² per μm³ by 5 eV. The sphere's plasmon needs ε₁ near −3.5 and a small ε₂.", "From 0.54 eV to 1.74 eV, ε₁ is negative for one polarisation and positive for another, and that is the widest of several such stretches. But to count as hyperbolic it has to be larger in size than ε₂ in both, and no such range is 0.05 eV wide. Within that stretch it comes nearest at 1.36 eV, where ε is 9.7 + 32i across c and −12 + 37i along c."]}, "run_times": {"this_property": ["r²SCAN single point with independent-particle optics (9 atoms, 432 k-points, 148 bands, k·p interpolation between the k-points): 86 s on 4 vCPUs (AMD EPYC)."]}}